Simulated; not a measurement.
{"formula": "AcRhH6", "space_group": "R-3m", "property": "orbital make-up of the electronic states", "method": {"name": "r²SCAN, with Löwdin's projections of the states", "program": "our DFT code", "known_error": "In our tests on 61 crystals, our DFT code and VASP agreed within 0.05 eV on a centre and 1 point on a share nine times in ten, but another choice of orbitals often changes a share by 10 to 60% of itself, and typically moves a centre by 0.1 eV, or by 0.3 for an early metal's d and 0.7 for a metal's p."}, "notes": ["Our DFT code projects the states on free atoms' orbitals, made orthogonal by Löwdin's method, and our own script averages over energy, so counts and shares are approximate.", "A shell's centre is the mean energy of the middle 80% of its filled states, over all its element's atoms, and its marks are the means around their 10% and 90% points. Its count includes its share of the bonds, so a formally empty shell has one too.", "Energies are from the valence-band top, and states are counted down to −12 eV, or −17 for Ac 6d. A shell may have gaps between its marks, so its centre is a mean and needn't be a level. Weight in a distant band can pull a mark far out, and the centre too.", "The shares of the highest filled and the lowest empty state are means over any states that are degenerate with them. Those within 0.3 eV can differ, since a flatter band nearby can outweigh that state.", "The rest of the states lies in shells that aren't named, such as most elements' outer s, or in no orbital, as between the atoms. Most metals' empty p shells aren't projected on, so their neighbours' counts and shares take in part of that weight.", "The d shell of Ac is wide enough to take in part of the neighbours' states, so its weight in the filled states can be too high.", "The f shell of Ac is empty in the free atom, so its count is mixed in from other states, and its weight in the filled states depends much on the projection.", "r²SCAN puts the empty f levels of Ac too low, so their share of the lowest empty states can be too high.", "The values leave out spin–orbit coupling.", "The remaining notes are on the crystal's structure and ground state.", "The gap in r²SCAN is typically 20 to 30% too narrow, by our tests."], "values": {"filled_shells": {"Ac 6d": {"electrons_per_atom": 1.7, "centre_eV": -2.35, "lower_mark_eV": -4.8, "upper_mark_eV": -0.8}, "Ac 5f": {"electrons_per_atom": 0.5, "centre_eV": -1.64, "lower_mark_eV": -4.3, "upper_mark_eV": -0.3}, "Rh 4d": {"electrons_per_atom": 8.1, "centre_eV": -1.68, "lower_mark_eV": -4.5, "upper_mark_eV": -0.5}, "H 1s": {"electrons_per_atom": 1.1, "centre_eV": -2.54, "lower_mark_eV": -4.8, "upper_mark_eV": -0.5}}, "shares_within_0.3_eV_of_the_valence_band_top_percent": {"H 1s": 64, "Rh 4d": 19, "Ac 5f": 9, "Ac 6d": 4, "the rest": 4}, "shares_within_0.3_eV_of_the_conduction_band_bottom_percent": {"Ac 6d": 43, "Rh 4d": 40, "H 1s": 13, "Ac 5f": 3, "the rest": 1}, "shares_of_the_highest_filled_state_percent": {"H 1s": 81, "Ac 5f": 16, "the rest": 3}, "shares_of_the_lowest_empty_state_percent": {"Rh 4d": 45, "Ac 6d": 44, "H 1s": 10, "the rest": 1}}, "structure": {"cell": {"a": 4.805, "c": 12.141}, "sites": [["Ac", "3a", 0, 0, 0], ["Rh", "3b", 0, 0, 0.5], ["H", "18h", 0.1678, 0.8322, 0.2403]], "relaxed_in": "r²SCAN", "starting_structure": "a calculated one from the Alexandria database"}, "ground_state": {"method": "r²SCAN", "program": "our DFT code", "energy_above_hull_meV_per_atom": 0, "magnetic_order": "none"}, "run_times": {"this_property": ["Our DFT code, r²SCAN single point with density of states (8 atoms, 7×7×7 k-mesh, 14×14×14 k-mesh for the density of states): 13 s on 16 vCPUs (Intel Xeon)."]}}